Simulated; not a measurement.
{"material": "In₀.₂₅Al₀.₆₈₇₅Ga₀.₀₆₂₅N/In₀.₁₈₇₅Al₀.₅Ga₀.₃₁₂₅N on GaN(10−10)", "family": "junctions of wurtzite nitrides and oxides", "design": {"substrate": "GaN", "face": "10-10", "first": "In0.25Al0.6875Ga0.0625N", "second": "In0.1875Al0.5Ga0.3125N"}, "junction": "In₀.₂₅Al₀.₆₈₇₅Ga₀.₀₆₂₅N/In₀.₁₈₇₅Al₀.₅Ga₀.₃₁₂₅N on GaN(10−10)", "substrate": "GaN", "face": "10-10", "method": "VASP 6.6.1, with our DFT code for larger cells. Each layer is strained to the substrate's lattice and relaxed in r²SCAN+rVV10. Its band edges are HSE06's, plus the shift that spin–orbit coupling gives the valence edge in r²SCAN. A superlattice of the two, relaxed in r²SCAN, lines them up. An alloy's conduction edge is the centre of its lowest unfolded valley. For the first layer, our DFT code then relaxed the small cell and several random ones of 256 atoms in r²SCAN+rVV10, under the same strain, and calculated their levels in HSE06. The random cells' mean edges take the place of the small cell's. They are lined up with that cell by the mean potential at their atoms. The two programs' energies are matched at the small cell's highest filled and lowest empty levels, and our DFT code's unfolded weights are scaled to match VASP's in the small cell. The superlattice, the spin–orbit shift and the structures that are shown are the small cell's.", "check_against_measurements": {"summary": "Against ten measured wurtzite junctions, all with GaN or ZnO as one side, changes in the barrier for holes were worse than predicting none. That comes from ScAlN on GaN, which missed a second-hand value (Jin et al., 2020, as quoted by Lonergan et al., 2026) by 0.79 eV. Our DFT code gives the same barrier within 0.01, and the cause is unchecked. Scandium was left out of these rules after that was seen. The other nine missed by 0.07 on average, where their measured barriers average only 0.11 and none is over 0.25, so they miss the bar too. Of four barriers for electrons, two came out at about half the measured value, and one at over twice it. Larger barriers are unchecked, and the gaps weren't scored.", "properties": {"barrier for electrons": {"bar": "missed, with only four measured junctions against the six needed, which were 0.18 eV off on barriers that average 0.33", "least_change_taken_as_resolved": "0.35 eV"}, "barrier for holes": {"bar": "missed, with an error in a change of 0.25 eV, or 0.09 without one junction with scandium, where predicting no change has 0.17 and the bar is half of that", "least_change_taken_as_resolved": "0.35 eV"}}, "failed": {"barrier for holes, counting one junction with scandium, which was then left out of the family": "an error in a change of 0.25 eV, against a bar of 0.09 and 0.17 for predicting no change"}}, "limits": "The atoms are at rest and the interfaces abrupt. Each layer is taken as coherent and uniform, whether or not it could be grown so. This method's gaps are mostly too small, by up to about 0.3 eV in cubic III–V compounds, 0.5 in cubic II–VI ones and 0.9 in ZnO, so it can close a narrow gap that is really open. In the first layer, the small cell lines indium up in a chain, which tends to lift and split its top valence levels. That is why the edges are from larger cells. The splitting and the structures that are shown, the superlattice's too, have the chain, and aren't the random alloy's. The random cells' standard errors are only from the scatter between them, and their edges aren't known to have converged with their size. In the first layer, the highest level of some random cells is a tail state with little of Γ's weight, and their band itself lies lower. The alloy of the second layer has only its small cell. An alloy's small cell can split its top valence bands without any strain, which lifts its valence edge. The small cell also mixes the valleys, so the conduction edge can lie 0.3 eV or more above the cell's lowest level, and is then uncertain by about 0.1. The check against measurements was made without the larger cells, so it doesn't test that step.", "definition": "A barrier is the step in energy that a carrier meets in passing from the first layer into the second, as the mean of the superlattice's two interfaces. For electrons it is the second layer's conduction edge less the first's, and for holes the first layer's valence edge less the second's.", "barriers_eV": {"HSE06": {"electrons": 0.051, "holes": -0.119}, "HSE06 with spin–orbit coupling": {"electrons": 0.051, "holes": -0.122}}, "alignment_as_calculated": "of type II, with electrons in the first layer and holes in the second, whose edges lie 3.36 eV apart, though its smaller barrier is near enough to zero for the method's error to change the type", "first_layer": {"material": "In0.25Al0.6875Ga0.0625N", "cell": "one special quasirandom structure of 32 atoms, and 6 random cells of 256 for its edges", "unstrained_a_by_Vegards_law_A": 3.217, "mean_strain_in_plane_percent": -0.43, "strain_along_growth_axis_percent": 0.26, "mean_tensile_stress_in_plane_GPa": -2.2, "mean_bond_lengths_A": {"Al–N": 1.908, "Ga–N": 1.962, "In–N": 2.103}, "band_gap_eV": {"HSE06": 3.476, "HSE06 with spin–orbit coupling": 3.477}, "standard_errors_of_the_random_cells_mean_eV": {"valence_edge": 0.009, "conduction_edge": 0.004, "gap": 0.012}, "small_cells_HSE06_valleys_above_its_own_conduction_edge_eV": {"Γ": [0.0], "U": [1.91, 1.9, 1.87], "K": [2.4], "M": [2.71, 2.75, 2.65]}, "small_cells_r2SCAN_splitting_of_top_two_valence_bands_by_strain_and_its_low_symmetry_eV": 0.082, "small_cells_own_highest_level_above_the_valence_edge_eV": 0.001, "structure_before_relaxing": {"cell_A": [[10.362, 0.0, 0.0], [0.0, 6.364, 0.0], [0.0, -3.182, 5.586]], "symbols": ["In", "N", "Al", "N", "In", "N", "Al", "N", "Al", "N", "Al", "N", "Al", "N", "Al", "N", "Al", "N", "Al", "N", "Al", "N", "Al", "N", "In", "N", "Ga", "N", "Al", "N", "In", "N"], "positions_A": [[1.295, 0.0, 1.862], [3.238, 0.0, 1.862], [3.886, 1.591, 0.931], [0.648, 1.591, 0.931], [1.295, -1.591, 4.655], [3.238, -1.591, 4.655], [3.886, 0.0, 3.724], [0.648, 0.0, 3.724], [1.295, 3.182, 1.862], [3.238, 3.182, 1.862], [3.886, 4.773, 0.931], [0.648, 4.773, 0.931], [1.295, 1.591, 4.655], [3.238, 1.591, 4.655], [3.886, 3.182, 3.724], [0.648, 3.182, 3.724], [6.476, 0.0, 1.862], [8.419, 0.0, 1.862], [9.067, 1.591, 0.931], [5.829, 1.591, 0.931], [6.476, -1.591, 4.655], [8.419, -1.591, 4.655], [9.067, 0.0, 3.724], [5.829, 0.0, 3.724], [6.476, 3.182, 1.862], [8.419, 3.182, 1.862], [9.067, 4.773, 0.931], [5.829, 4.773, 0.931], [6.476, 1.591, 4.655], [8.419, 1.591, 4.655], [9.067, 3.182, 3.724], [5.829, 3.182, 3.724]]}, "structure_after_relaxing": {"cell_A": [[10.362, 0.0, 0.0], [0.0, 6.364, 0.0], [0.0, -3.182, 5.587]], "symbols": ["In", "N", "Al", "N", "In", "N", "Al", "N", "Al", "N", "Al", "N", "Al", "N", "Al", "N", "Al", "N", "Al", "N", "Al", "N", "Al", "N", "In", "N", "Ga", "N", "Al", "N", "In", "N"], "positions_A": [[1.288, 0.013, 1.899], [3.425, -0.001, 1.881], [3.947, 1.57, 0.923], [0.518, 1.721, 0.997], [1.342, -1.533, 4.673], [3.466, -1.579, 4.656], [3.977, 0.003, 3.718], [0.449, 0.156, 3.812], [1.335, 3.171, 1.827], [3.296, 3.166, 1.84], [3.882, 4.776, 0.906], [0.69, 4.661, 0.835], [1.335, 1.567, 4.647], [3.264, 1.551, 4.649], [3.873, 3.156, 3.731], [0.87, 3.066, 3.638], [6.443, -0.006, 1.842], [8.389, 0.025, 1.881], [9.004, 1.599, 0.923], [5.808, 1.464, 0.863], [6.412, -1.598, 4.674], [8.326, -1.49, 4.736], [8.928, 0.014, 3.753], [5.872, 0.001, 3.708], [6.422, 3.197, 1.868], [8.507, 3.166, 1.756], [9.062, 4.767, 0.897], [5.755, 4.901, 0.848], [6.402, 1.589, 4.675], [8.275, 1.486, 4.711], [9.099, 3.164, 3.749], [5.769, 3.169, 3.868]]}}, "second_layer": {"material": "In0.1875Al0.5Ga0.3125N", "cell": "one special quasirandom structure of 32 atoms", "unstrained_a_by_Vegards_law_A": 3.209, "mean_strain_in_plane_percent": -0.36, "strain_along_growth_axis_percent": 0.28, "mean_tensile_stress_in_plane_GPa": -2.0, "mean_bond_lengths_A": {"Al–N": 1.908, "Ga–N": 1.953, "In–N": 2.097}, "band_gap_eV": {"HSE06": 3.408, "HSE06 with spin–orbit coupling": 3.407}, "HSE06_valleys_above_conduction_edge_eV": {"Γ": [0.0], "U": [2.0, 1.96, 1.93], "K": [2.61], "M": [2.8, 2.96, 2.76]}, "r2SCAN_splitting_of_top_two_valence_bands_by_strain_and_the_cells_low_symmetry_eV": 0.041, "structure_before_relaxing": {"cell_A": [[10.362, 0.0, 0.0], [0.0, 6.364, 0.0], [0.0, -3.182, 5.57]], "symbols": ["Al", "N", "Ga", "N", "Al", "N", "In", "N", "Al", "N", "Al", "N", "Al", "N", "Al", "N", "Al", "N", "Ga", "N", "Al", "N", "Ga", "N", "Ga", "N", "In", "N", "In", "N", "Ga", "N"], "positions_A": [[1.295, 0.0, 1.857], [3.238, 0.0, 1.857], [3.886, 1.591, 0.928], [0.648, 1.591, 0.928], [1.295, -1.591, 4.642], [3.238, -1.591, 4.642], [3.886, 0.0, 3.714], [0.648, 0.0, 3.714], [1.295, 3.182, 1.857], [3.238, 3.182, 1.857], [3.886, 4.773, 0.928], [0.648, 4.773, 0.928], [1.295, 1.591, 4.642], [3.238, 1.591, 4.642], [3.886, 3.182, 3.714], [0.648, 3.182, 3.714], [6.476, 0.0, 1.857], [8.419, 0.0, 1.857], [9.067, 1.591, 0.928], [5.829, 1.591, 0.928], [6.476, -1.591, 4.642], [8.419, -1.591, 4.642], [9.067, 0.0, 3.714], [5.829, 0.0, 3.714], [6.476, 3.182, 1.857], [8.419, 3.182, 1.857], [9.067, 4.773, 0.928], [5.829, 4.773, 0.928], [6.476, 1.591, 4.642], [8.419, 1.591, 4.642], [9.067, 3.182, 3.714], [5.829, 3.182, 3.714]]}, "structure_after_relaxing": {"cell_A": [[10.362, 0.0, 0.0], [0.0, 6.364, 0.0], [0.0, -3.182, 5.574]], "symbols": ["Al", "N", "Ga", "N", "Al", "N", "In", "N", "Al", "N", "Al", "N", "Al", "N", "Al", "N", "Al", "N", "Ga", "N", "Al", "N", "Ga", "N", "Ga", "N", "In", "N", "In", "N", "Ga", "N"], "positions_A": [[1.311, 0.015, 1.835], [3.169, -0.007, 1.733], [3.869, 1.583, 0.909], [0.677, 1.599, 0.929], [1.26, -1.607, 4.656], [3.125, -1.717, 4.699], [3.855, -0.025, 3.707], [0.745, -0.007, 3.695], [1.348, 3.166, 1.858], [3.248, 3.199, 1.884], [3.806, 4.788, 0.938], [0.879, 4.761, 0.927], [1.317, 1.608, 4.636], [3.213, 1.711, 4.711], [3.814, 3.203, 3.726], [0.725, 3.187, 3.686], [6.449, 0.005, 1.86], [8.338, 0.084, 1.906], [9.051, 1.588, 0.938], [5.849, 1.557, 0.889], [6.484, -1.602, 4.637], [8.412, -1.608, 4.648], [9.104, -0.02, 3.689], [5.962, -0.125, 3.647], [6.38, 3.188, 1.884], [8.335, 3.082, 1.931], [9.129, 4.755, 0.966], [5.716, 4.821, 1.059], [6.468, 1.627, 4.66], [8.572, 1.588, 4.545], [9.12, 3.187, 3.693], [5.7, 3.33, 3.697]]}}, "superlattice_before_relaxing": {"cell_A": [[10.362, 0.0, 0.0], [0.0, 6.364, 0.0], [0.0, 0.0, 22.321]], "symbols": ["In", "N", "Al", "N", "In", "N", "Al", "N", "Al", "N", "Al", "N", "Al", "N", "Al", "N", "Al", "N", "Al", "N", "Al", "N", "Al", "N", "In", "N", "Ga", "N", "Al", "N", "In", "N", "In", "N", "Al", "N", "In", "N", "Al", "N", "Al", "N", "Al", "N", "Al", "N", "Al", "N", "Al", "N", "Al", "N", "Al", "N", "Al", "N", "In", "N", "Ga", "N", "Al", "N", "In", "N", "Al", "N", "Ga", "N", "Al", "N", "In", "N", "Al", "N", "Al", "N", "Al", "N", "Al", "N", "Al", "N", "Ga", "N", "Al", "N", "Ga", "N", "Ga", "N", "In", "N", "In", "N", "Ga", "N", "Al", "N", "Ga", "N", "Al", "N", "In", "N", "Al", "N", "Al", "N", "Al", "N", "Al", "N", "Al", "N", "Ga", "N", "Al", "N", "Ga", "N", "Ga", "N", "In", "N", "In", "N", "Ga", "N"], "positions_A": [[1.288, 0.013, 1.899], [3.425, 6.363, 1.881], [3.947, 1.57, 0.923], [0.518, 1.721, 0.997], [1.342, 4.831, 4.673], [3.466, 4.785, 4.656], [3.977, 0.003, 3.718], [0.449, 0.156, 3.812], [1.335, 3.171, 1.827], [3.296, 3.166, 1.84], [3.882, 4.776, 0.906], [0.69, 4.661, 0.835], [1.335, 1.567, 4.647], [3.264, 1.551, 4.649], [3.873, 3.156, 3.731], [0.87, 3.066, 3.638], [6.443, 6.358, 1.842], [8.389, 0.025, 1.881], [9.004, 1.599, 0.923], [5.808, 1.464, 0.863], [6.412, 4.766, 4.674], [8.326, 4.874, 4.736], [8.928, 0.014, 3.753], [5.872, 0.001, 3.708], [6.422, 3.197, 1.868], [8.507, 3.166, 1.756], [9.062, 4.767, 0.897], [5.755, 4.901, 0.848], [6.402, 1.589, 4.675], [8.275, 1.486, 4.711], [9.099, 3.164, 3.749], [5.769, 3.169, 3.868], [1.288, 3.195, 7.486], [3.425, 3.181, 7.468], [3.947, 4.752, 6.509], [0.518, 4.903, 6.583], [1.342, 1.649, 10.26], [3.466, 1.603, 10.243], [3.977, 3.185, 9.305], [0.449, 3.338, 9.399], [1.335, 6.353, 7.414], [3.296, 6.348, 7.427], [3.882, 1.594, 6.492], [0.69, 1.479, 6.422], [1.335, 4.749, 10.234], [3.264, 4.733, 10.236], [3.873, 6.338, 9.318], [0.87, 6.248, 9.225], [6.443, 3.176, 7.429], [8.389, 3.207, 7.467], [9.004, 4.781, 6.51], [5.808, 4.646, 6.45], [6.412, 1.584, 10.26], [8.326, 1.692, 10.322], [8.928, 3.196, 9.34], [5.872, 3.183, 9.295], [6.422, 0.015, 7.455], [8.507, 6.348, 7.343], [9.062, 1.585, 6.484], [5.755, 1.719, 6.435], [6.402, 4.771, 10.262], [8.275, 4.668, 10.298], [9.099, 6.346, 9.336], [5.769, 6.351, 9.455], [1.311, 0.015, 13.009], [3.169, 6.357, 12.906], [3.869, 1.583, 12.082], [0.677, 1.599, 12.103], [1.26, 4.757, 15.829], [3.125, 4.647, 15.872], [3.855, 6.339, 14.881], [0.745, 6.357, 14.868], [1.348, 3.166, 13.031], [3.248, 3.199, 13.057], [3.806, 4.788, 12.111], [0.879, 4.761, 12.101], [1.317, 1.608, 15.81], [3.213, 1.711, 15.884], [3.814, 3.203, 14.9], [0.725, 3.187, 14.86], [6.449, 0.005, 13.034], [8.338, 0.084, 13.08], [9.051, 1.588, 12.112], [5.849, 1.557, 12.063], [6.484, 4.762, 15.811], [8.412, 4.756, 15.821], [9.104, 6.344, 14.862], [5.962, 6.239, 14.82], [6.38, 3.188, 13.057], [8.335, 3.082, 13.105], [9.129, 4.755, 12.14], [5.716, 4.821, 12.233], [6.468, 1.627, 15.833], [8.572, 1.588, 15.719], [9.12, 3.187, 14.866], [5.7, 3.33, 14.87], [1.311, 3.197, 18.582], [3.169, 3.175, 18.48], [3.869, 4.765, 17.656], [0.677, 4.781, 17.676], [1.26, 1.575, 21.403], [3.125, 1.465, 21.446], [3.855, 3.157, 20.454], [0.745, 3.175, 20.442], [1.348, 6.348, 18.605], [3.248, 0.017, 18.631], [3.806, 1.606, 17.685], [0.879, 1.579, 17.674], [1.317, 4.79, 21.384], [3.213, 4.893, 21.458], [3.814, 0.021, 20.473], [0.725, 0.005, 20.433], [6.449, 3.187, 18.607], [8.338, 3.266, 18.653], [9.051, 4.77, 17.685], [5.849, 4.739, 17.636], [6.484, 1.58, 21.384], [8.412, 1.574, 21.395], [9.104, 3.162, 20.436], [5.962, 3.057, 20.394], [6.38, 0.006, 18.631], [8.335, 6.264, 18.678], [9.129, 1.573, 17.713], [5.716, 1.639, 17.806], [6.468, 4.809, 21.407], [8.572, 4.77, 21.292], [9.12, 0.005, 20.44], [5.7, 0.148, 20.444]]}, "superlattice_after_relaxing": {"cell_A": [[10.362, 0.0, 0.0], [0.0, 6.364, 0.0], [0.0, 0.0, 22.321]], "symbols": ["In", "N", "Al", "N", "In", "N", "Al", "N", "Al", "N", "Al", "N", "Al", "N", "Al", "N", "Al", "N", "Al", "N", "Al", "N", "Al", "N", "In", "N", "Ga", "N", "Al", "N", "In", "N", "In", "N", "Al", "N", "In", "N", "Al", "N", "Al", "N", "Al", "N", "Al", "N", "Al", "N", "Al", "N", "Al", "N", "Al", "N", "Al", "N", "In", "N", "Ga", "N", "Al", "N", "In", "N", "Al", "N", "Ga", "N", "Al", "N", "In", "N", "Al", "N", "Al", "N", "Al", "N", "Al", "N", "Al", "N", "Ga", "N", "Al", "N", "Ga", "N", "Ga", "N", "In", "N", "In", "N", "Ga", "N", "Al", "N", "Ga", "N", "Al", "N", "In", "N", "Al", "N", "Al", "N", "Al", "N", "Al", "N", "Al", "N", "Ga", "N", "Al", "N", "Ga", "N", "Ga", "N", "In", "N", "In", "N", "Ga", "N"], "positions_A": [[1.289, 0.049, 1.835], [3.408, 6.376, 1.964], [3.894, 1.533, 0.944], [0.582, 1.718, 0.758], [1.332, 4.803, 4.638], [3.46, 4.777, 4.662], [3.973, 0.009, 3.759], [0.463, 0.149, 3.773], [1.352, 3.136, 1.758], [3.302, 3.151, 1.856], [3.846, 4.807, 0.992], [0.717, 4.646, 0.836], [1.336, 1.56, 4.633], [3.26, 1.558, 4.666], [3.878, 3.151, 3.739], [0.859, 3.033, 3.579], [6.441, 6.38, 1.89], [8.404, 0.039, 1.878], [9.058, 1.571, 0.861], [5.785, 1.432, 0.799], [6.417, 4.77, 4.676], [8.337, 4.867, 4.711], [8.941, 0.017, 3.744], [5.873, 0.02, 3.745], [6.414, 3.138, 1.874], [8.511, 3.14, 1.681], [9.132, 4.784, 0.936], [5.709, 4.908, 1.035], [6.409, 1.591, 4.7], [8.283, 1.488, 4.691], [9.088, 3.155, 3.699], [5.779, 3.161, 3.883], [1.274, 3.188, 7.526], [3.408, 3.187, 7.441], [3.941, 4.753, 6.503], [0.527, 4.892, 6.576], [1.315, 1.632, 10.365], [3.428, 1.632, 10.16], [3.962, 3.191, 9.257], [0.45, 3.34, 9.476], [1.335, 6.352, 7.416], [3.295, 6.349, 7.419], [3.876, 1.599, 6.494], [0.692, 1.481, 6.419], [1.368, 4.771, 10.274], [3.28, 4.725, 10.189], [3.856, 6.352, 9.303], [0.866, 6.258, 9.246], [6.446, 3.175, 7.426], [8.4, 3.195, 7.435], [9.01, 4.779, 6.49], [5.809, 4.651, 6.457], [6.404, 1.621, 10.288], [8.325, 1.722, 10.314], [8.927, 3.199, 9.294], [5.851, 3.177, 9.277], [6.413, 0.014, 7.486], [8.5, 6.35, 7.313], [9.068, 1.582, 6.457], [5.755, 1.715, 6.452], [6.357, 4.754, 10.246], [8.209, 4.67, 10.142], [9.093, 6.375, 9.305], [5.75, 6.376, 9.499], [1.3, 0.002, 13.072], [3.168, 6.354, 12.807], [3.917, 1.622, 12.063], [0.609, 1.61, 12.363], [1.272, 4.765, 15.869], [3.139, 4.658, 15.873], [3.841, 6.338, 14.828], [0.76, 6.345, 14.915], [1.331, 3.206, 13.111], [3.242, 3.22, 13.046], [3.842, 4.761, 12.033], [0.853, 4.78, 12.12], [1.321, 1.61, 15.828], [3.224, 1.706, 15.875], [3.818, 3.21, 14.898], [0.728, 3.209, 14.922], [6.452, -0.025, 12.981], [8.338, 0.057, 13.074], [8.995, 1.62, 12.176], [5.862, 1.575, 12.115], [6.48, 4.761, 15.801], [8.407, 4.765, 15.847], [9.108, 6.334, 14.864], [5.949, 6.214, 14.771], [6.391, 3.223, 13.041], [8.332, 3.125, 13.155], [9.078, 4.738, 12.052], [5.767, 4.802, 12.049], [6.463, 1.613, 15.788], [8.574, 1.581, 15.729], [9.124, 3.202, 14.901], [5.699, 3.339, 14.849], [1.323, 3.197, 18.57], [3.19, 3.17, 18.505], [3.878, 4.767, 17.666], [0.686, 4.784, 17.691], [1.274, 1.586, 21.341], [3.143, 1.444, 21.531], [3.847, 3.158, 20.508], [0.755, 3.175, 20.394], [1.353, 6.35, 18.601], [3.253, 0.02, 18.645], [3.823, 1.604, 17.688], [0.879, 1.579, 17.678], [1.285, 4.772, 21.357], [3.186, 4.906, 21.519], [3.812, 0.014, 20.499], [0.733, 0.002, 20.415], [6.45, 3.186, 18.608], [8.342, 3.275, 18.695], [9.057, 4.77, 17.706], [5.854, 4.734, 17.625], [6.478, 1.546, 21.348], [8.403, 1.553, 21.403], [9.109, 3.167, 20.486], [5.959, 3.061, 20.402], [6.388, -0.002, 18.611], [8.343, 6.256, 18.703], [9.122, 1.578, 17.735], [5.736, 1.637, 17.782], [6.507, 4.819, 21.408], [8.622, 4.783, 21.417], [9.128, -0.004, 20.463], [5.698, 0.12, 20.408]]}, "run_times": ["r²SCAN+rVV10 relaxation of the 32-atom cell in our DFT code (32 atoms): 18 s on 16 vCPUs (Intel Xeon).", "HSE06 levels of the 32-atom cell in our DFT code (32 atoms): 24 s on 16 vCPUs (Intel Xeon).", "r²SCAN+rVV10 relaxation of a random cell of 256 atoms in our DFT code, 6 runs (256 atoms): 150 to 342 s each on 32 vCPUs (AMD EPYC, Intel Xeon).", "HSE06 levels of a random cell of 256 atoms in our DFT code, 6 runs (256 atoms): 122 to 238 s each on 32 vCPUs (AMD EPYC, Intel Xeon)."]}